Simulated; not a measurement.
{"property": "adsorption energy", "adsorbate": "NH", "adsorbate_name": "imidogen", "adsorbate_formula": "HN", "surface": "bare C54-TiSi₂(001)", "series": ["Adsorption of NHx on bare C54-TiSi₂(001), changing the number of H", "Adsorption of NH on bare silicides and aluminides, changing the compound"], "definition": "The energy of the slab with one adsorbate, less those of the relaxed clean slab and the free adsorbate, so that a negative one means binding. It has no zero-point, thermal or spin–orbit term.", "method": "Plane-wave PAW DFT, with a dipole correction and Gaussian smearing of 0.2 eV, extrapolated to none. r²SCAN+rVV10 relaxed the slabs at a cutoff of 570 eV with a shifted 2×2 mesh, and their energies are single points with a Γ-centred 3×3 mesh. rev-vdW-DF2, vdW-DF2, optB88-vdW and RPBE each relaxed the lowest structure and its references again, with no search of its own (so a looser form may be lower in it) and with the slab scaled to its own lattice, at 510 eV (570 for vdW-DF2 and optB88-vdW). The free adsorbate is in a box, at Γ with 0.01 eV of smearing. The DFT code's cutoffs are the middle of a smooth edge, and its single points have its search for lower electronic states. The slab's runs have no spin, and that with the adsorbate was tested for a magnetic state.", "slab": "The slab was cut from the bulk crystal, with 4 atomic layers. The lowest 2 are held at the bulk's places. Its cell has 32 Ti and 64 Si, and one adsorbate on one side, which is 0.64 per nm².", "search": "The learned potential PET-MAD with D3 and another learned potential proposed poses from 208 starts and 24 further moves. DFT took a few steps in 10 trials, and went on to relax 4. The search was for the whole molecule, and didn't look for its reactions, whose products may lie much lower. Starts were put in contact, so a barrier may lie between the gas and a structure here.", "known_errors": "This sort of face wasn't checked against measurements. On others r²SCAN+rVV10 mostly bound small adsorbates too strongly, with mean errors of 23% for atoms, radicals and CO on bare metals, 31% for other molecules there and 41% on bare conducting compounds. Against the RPA on its own structures, on Cu, Ru, Mo and TiN, r²SCAN+rVV10 bound molecules more strongly by 0.42 eV on average (44%, in 38 cases), and atoms and radicals by 0.45 eV (12%, in 17). rev-vdW-DF2 did so by 21% and 13%. In 70 random cases, two searches that were at least as thorough as this one differed by over 0.05 eV in five (by up to 1.2 eV, or about 50%), and in a sixth only one of them found a minimum with the molecule whole. So a lower structure is missed in a few per cent or more. In 25 cases, 1.3 to 2 times the area moved the energy by 0.02 eV on average (1%), and 0.19 at most. On ten metallic faces two more held layers moved CO's and O's energies by 0.06 eV on average (2%), and by 0.13 at most.", "notes": ["This four-layer slab takes a slight (2×1) distortion, which is calculated and not a measured one.", "The energies here count from a higher, metastable form."], "doubts": ["Some of these results are doubtful; see the notes after them."], "adsorption_energy_eV": {"r²SCAN+rVV10": -5.59, "rev-vdW-DF2": -5.66, "vdW-DF2": null, "optB88-vdW": -5.61, "RPBE": -4.98}, "why_null": {"vdW-DF2": "The slab doesn't keep its form in that functional, where atoms of the clean one moved by up to 1.1 Å."}, "agreement": "The 4 functionals agree on the sign. They span 0.68 eV, or 12% of r²SCAN+rVV10's value.", "in_r²SCAN+rVV10": {"geometry": {"about": "A bond here is a distance within 0.4 Å of the sum of two covalent radii, or 0.3 Å with H.", "binding": "Its N is bonded to 2 Si and 2 Ti of the surface.", "bonds_to_the_surface": {"adsorbate N to surface Si": {"ang": [1.83, 1.84], "bond_index_ICOBI": [0.7, 0.69]}, "adsorbate N to surface Ti": {"ang": [2.44, 2.53], "bond_index_ICOBI": [0.23, 0.2]}}, "height_of_its_lowest_N_over_the_outermost_Si_and_Ti_ang": 0.85, "its_most_changed_bonds_free_and_adsorbed_ang": {"N–H": [[1.04, 1.017]]}, "largest_move_in_the_slab_but_for_H_ang": {"Si": 0.29}, "shortest_distance_to_its_periodic_images_ang": 12.55}, "parts_of_the_energy_eV": {"straining_the_slab": 0.18, "straining_the_adsorbate": 0.02, "joining_the_two_in_those_shapes": -5.79}, "rVV10's_term_within_the_whole_eV": -0.13, "bader_charges_e": {"net_on_the_adsorbate's_atoms": -1.58, "at_its_closest_bonds_before_and_after": {"surface Si": [-0.58, 0.24], "adsorbate N": [-0.32, -1.98], "surface Ti": [1.23, 1.24]}}, "dipole_of_the_free_adsorbate_debye": 1.52, "work_function_clean_and_covered_eV": [3.84, 3.67], "d_band_centre_of_the_clean_site_from_the_fermi_level_eV": {"Ti": 0.96}, "moments_muB": {"free_adsorbate": 2.0, "clean_slab": 0.0, "slab_with_the_adsorbate": 0.0, "of_which_on_the_adsorbate_by_hirshfeld": 0.0}, "vibrations": {"about": "Harmonic and unscaled. The slab is fixed but for atoms bonded to the adsorbate (unless 6.5 or more times as heavy as their partner), so some modes are partly the slab's. The zero-point change is with all of it fixed. The adsorbed list has only modes with over 12% of their kinetic energy on the adsorbate. Modes against the surface are rough, and those under 100 cm⁻¹ aren't listed.", "free_per_cm": [3262], "adsorbed_per_cm": [3484, 1002, 680, 620, 612, 356, 240, 196, 184, 165], "change_of_zero_point_energy_on_adsorption_eV": 0.19}, "other_relaxed_structures": [{"binding": "Its N is bonded to 2 Si and 2 Ti of the surface.", "closest_bonds": ["adsorbate N to surface Si, 1.83 Å", "adsorbate N to surface Si, 1.83 Å"], "energy_from_the_same_zero_eV": -5.55}, {"binding": "Its N is bonded to 2 Si and 2 Ti of the surface.", "closest_bonds": ["adsorbate N to surface Si, 1.83 Å", "adsorbate N to surface Si, 1.83 Å"], "energy_from_the_same_zero_eV": -5.51}, {"binding": "Its N is bonded to 2 Si and 1 Ti of the surface, in a hollow with no atom of the next layer beneath it.", "closest_bonds": ["adsorbate N to surface Ti, 2.19 Å", "adsorbate N to surface Si, 1.85 Å"], "energy_from_the_same_zero_eV": -5.36}], "structure": {"about": "In Å, from the slab's nearest atom, with z along the outward normal.", "cell_ang": [[12.547, 0.0, 0.0], [-1.763, 12.492, 0.0], [0.0, 0.0, 23.0]], "adsorbate": ["N -1.10 -1.19 0.85", "H -1.12 -1.20 1.86"], "nearest_atoms_of_the_slab": ["Si 0.00 0.00 0.00", "Si -2.30 -2.23 -0.09", "Ti 0.55 -2.74 -0.06", "Ti -2.90 0.35 -0.04", "Si 0.21 -1.43 -2.14", "Si -2.43 -0.95 -2.15", "Si -1.08 2.35 0.06", "Si 2.46 -0.85 0.07", "Si -4.73 -1.98 0.03", "Ti -0.65 1.11 -2.16", "Ti -1.55 -3.59 -2.09"]}}, "as_the_other_functionals_relaxed_it": {"rev-vdW-DF2": {"lattice_longer_by_percent": 0.6, "bond_from_its_N_to_Si_ang": 1.84}, "optB88-vdW": {"lattice_longer_by_percent": 1.0, "bond_from_its_N_to_Si_ang": 1.84}, "RPBE": {"lattice_longer_by_percent": 1.3, "bond_from_its_N_to_Si_ang": 1.86}}, "orbital_levels_from_the_vacuum_eV": {"about": "An empty level within 1.2 eV of the vacuum is left out.", "r²SCAN+rVV10": {"free_adsorbate": {"highest_filled": -8.48, "lowest_empty": -3.37}}}, "notes_on_the_results": {"doubts": ["In rev-vdW-DF2 an atom of the slab far from the adsorbate moved by 0.2 Å, so that value may depend on the size of the cell, and compare two forms of the slab.", "In optB88-vdW an atom of the slab far from the adsorbate moved by 0.3 Å, so that value may depend on the size of the cell, and compare two forms of the slab.", "In RPBE an atom of the slab far from the adsorbate moved by 0.2 Å, so that value may depend on the size of the cell, and compare two forms of the slab."]}, "runs_below": "They are those on the slab with its adsorbate, and any that ran out of memory. The references' had like inputs, and are left out with their warnings. The first steps were stopped after six on purpose, which the DFT code can call a failure.", "run_times": ["relaxations with a learned potential, and not DFT (98 atoms): 19 s on one shared H100.", "search for poses with the learned potential PET-MAD-S 1.6.0 and D3 (98 atoms): 720 s on 16 vCPUs (AMD EPYC).", "r²SCAN+rVV10 first steps from several poses in the DFT code, 3 runs (98 atoms): 736 to 1,057 s each on 8 vCPUs (AMD EPYC, Intel Xeon).", "r²SCAN+rVV10 relaxation (98 atoms): 240 s on 8 vCPUs (Intel Xeon).", "r²SCAN+rVV10 forces at displaced structures, for vibrations, in the DFT code (98 atoms): 5,737 s on 8 vCPUs (Intel Xeon).", "r²SCAN+rVV10 single point (98 atoms): 1,793 s on 16 vCPUs (Intel Xeon).", "r²SCAN+rVV10 single point, 3 runs (98 atoms): 284 to 734 s each on 8 vCPUs (AMD EPYC, Intel Xeon).", "run in the DFT code that needed more memory: 457 s on 8 vCPUs (AMD EPYC).", "rev-vdW-DF2 relaxation (98 atoms): 183 s on 8 vCPUs (AMD EPYC).", "rev-vdW-DF2 single point (98 atoms): 130 s on 8 vCPUs (Intel Xeon).", "vdW-DF2 relaxation (98 atoms): 516 s on 8 vCPUs (Intel Xeon).", "vdW-DF2 single point (98 atoms): 276 s on 8 vCPUs (Intel Xeon).", "optB88-vdW relaxation (98 atoms): 313 s on 8 vCPUs (AMD EPYC).", "optB88-vdW single point (98 atoms): 209 s on 8 vCPUs (Intel Xeon).", "RPBE relaxation (98 atoms): 345 s on 8 vCPUs (Intel Xeon).", "RPBE single point (98 atoms): 273 s on 8 vCPUs (Intel Xeon)."]}